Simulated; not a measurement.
{"formula": "K3Pu2O7", "space_group": "Cmc2_1", "property": "Bader charges", "method": {"name": "r²SCAN+U (U = 1 eV on Pu), with Bader's analysis of the density", "program": "our DFT code", "known_error": "In our tests on over 100 crystals, our DFT code's and VASP's mean charges of an element differed by 0.01 e in the median, and by about 0.3 e at most, in perchlorates, where our DFT code's match a calculation with all the electrons."}, "notes": ["Sites are numbered by element in the order of the structure's list, and are given only where an element's atoms differ by 0.05 e or more.", "A Bader charge is not an oxidation state: in a salt it's usually smaller, and in an alloy it also counts how the atoms share the space.", "Our own script averages the atoms' charges, and gives any maximum of the density on a bond between two like atoms of a non-metal or metalloid to those atoms.", "The values leave out spin–orbit coupling.", "The remaining notes are on the crystal's structure and ground state.", "With spin–orbit coupling a gap in r²SCAN+U is usually too narrow, so it needn't be nearer the real one than the gap without.", "r²SCAN+U can choose the wrong magnetic order, or give one to a crystal that really has none.", "With a U, an order of the f orbitals can distort a crystal far more than it really does."], "caution": "The crystal's structure or ground state is in some doubt; see the notes after the results.", "structure": {"cell": {"a": 6.054, "b": 21.673, "c": 6.059}, "sites": [["K", "4a", 0, 0.0611, 0], ["K", "4a", 0, 0.25, 0.0002], ["K", "4a", 0, 0.4394, 0.0025], ["Pu", "4a", 0, 0.1533, 0.5005], ["Pu", "4a", 0, 0.3485, 0.5001], ["O", "4a", 0, 0.0658, 0.5066], ["O", "4a", 0, 0.245, 0.4959], ["O", "4a", 0, 0.4392, 0.4982], ["O", "8b", 0.2469, 0.1542, 0.7511], ["O", "8b", 0.2484, 0.1545, 0.2535]], "relaxed_in": "r²SCAN+U (U = 1 eV on Pu)", "starting_structure": "a calculated one from the Alexandria database"}, "values": {"mean_charges_e": {"K": 0.86, "Pu": 2.64, "O": -1.12}, "charges_of_unlike_sites_e": {"Pu1": 2.68, "Pu2": 2.59, "O1": -1.01, "O2": -1.07, "O3": -1.14, "O4": -1.16, "O5": -1.16}, "mean_basin_volumes_Å3": {"K": 19.4, "Pu": 14.2, "O": 15.8}}, "ground_state": {"method": "r²SCAN+U", "program": "our DFT code", "energy_above_hull_meV_per_atom": 50, "magnetic_order": "ferrimagnetic"}, "notes_on_the_results": {"notes": ["The remaining notes are on the crystal's structure and ground state.", "The crystal's structure is within 0.1 Å of space group Cmcm.", "The crystal's relaxation began in space group I4/mmm with 12 atoms in the primitive cell, and didn't keep that symmetry.", "The ground state's moments on plutonium are the spins alone, without the orbital moments that spin–orbit coupling brings. The real moments on plutonium, and their order, may be quite different, or they may vanish."]}, "run_times": {"this_property": ["Our DFT code, r²SCAN+U single point with Bader charges (24 atoms, 100 k-points, spin-polarised): 3.2 min on 16 vCPUs (Intel Xeon)."]}}